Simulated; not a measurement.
{"formula": "HoGaO3", "space_group": "Pnma", "property": "electric field gradients and quadrupole couplings", "method": {"name": "r²SCAN", "program": "our DFT code", "known_error": "In our tests on 74 crystals, 83 quadrupole couplings of various elements lay typically 10% from the measured ones, and within 25% four times in five, though small ones can be far off."}, "notes": ["The gradients are for atoms at rest. Vzz is the tensor's principal value of largest size. A coupling is the size of eQVzz/h, for the isotope's tabulated quadrupole moment Q (Stone, IAEA, INDC(NDS)-0833, 2021). A site's number counts its element's sites in the structure's order.", "Any hyperfine field from the 4f moments of Ho is left out.", "The remaining notes are on the crystal's structure and ground state.", "Ho is calculated as trivalent, with its 4f electrons held in the core, so their moment and levels are left out. Its PAW file is pslibrary's, regenerated with an added f projector that was set by agreement with VASP.", "The gap in r²SCAN is usually too narrow, but the 4f levels that are left out, above all Pr's and Tb's, can really lie inside a wide gap, and make the real one narrower still."], "caution": "The crystal's structure or ground state is in some doubt; see the notes after the results.", "structure": {"cell": {"a": 5.524, "b": 7.515, "c": 5.221}, "sites": [["Ho", "4c", 0.0694, 0.25, 0.4807], ["Ga", "4a", 0, 0, 0], ["O", "4c", 0.4635, 0.25, 0.6096], ["O", "8d", 0.1958, 0.556, 0.6939]], "relaxed_in": "r²SCAN", "starting_structure": "a calculated one from the Materials Project"}, "values": {"sites": {"Ho": {"Vzz_1e21_V_per_m2": null}, "Ga": {"Vzz_1e21_V_per_m2": 1.88, "asymmetry": 0.48, "Vzz_axis": "towards a neighbouring O", "isotope": "69Ga", "quadrupole_coupling_size_MHz": 7.79, "highest_NQR_line_MHz": 4.04}, "O1": {"Vzz_1e21_V_per_m2": 5.88, "asymmetry": 0.28, "isotope": "17O", "quadrupole_coupling_size_MHz": 3.64, "highest_NQR_line_MHz": 1.07}, "O2": {"Vzz_1e21_V_per_m2": 5.71, "asymmetry": 0.36, "isotope": "17O", "quadrupole_coupling_size_MHz": 3.54, "highest_NQR_line_MHz": 1.04}}}, "ground_state": {"method": "r²SCAN", "program": "our DFT code", "energy_above_hull_meV_per_atom": 27, "magnetic_order_without_4f_moments": "none"}, "notes_on_the_results": {"notes": ["In 10²¹ V/m², Vzz comes out as −16.6 (asymmetry 0.33) at Ho. That isn't given as a value, since the 4f electrons are frozen as a round shell, which leaves out their own gradient.", "By Löwdin's projections, Ga's p orbital along the axis of Vzz holds 0.45 electrons, and the two across it 0.46 each on average. These counts move charge from anions to cations, so they compare only between sites with like neighbours, and to about 0.03 electron. In our tests an imbalance of under 0.2 electron followed the gradient poorly.", "The remaining notes are on the crystal's structure and ground state.", "Learned potentials relaxed some other structures of this formula and put them higher, and DFT didn't calculate them, so one may still be lower."]}, "run_times": {"this_property": ["Our DFT code, r²SCAN single point with electric field gradients (20 atoms, 200 k-points): 24 s on 4 vCPUs (AMD EPYC).", "Our DFT code, r²SCAN single point (20 atoms, 200 k-points): 33 s on 4 vCPUs (AMD EPYC).", "Together these used 3.8 vCPU-minutes."]}}